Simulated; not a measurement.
{"formula": "Cs2RbInP2", "space_group": "Ibam", "property": "orbital make-up of the electronic states", "method": {"name": "r²SCAN+rVV10, with Löwdin's projections of the states", "program": "our DFT code", "known_error": "In our tests on 61 crystals, our DFT code and VASP agreed within 0.05 eV on a centre and 1 point on a share nine times in ten, but another choice of orbitals often changes a share by 10 to 60% of itself, and typically moves a centre by 0.1 eV, or by 0.3 for an early metal's d and 0.7 for a metal's p."}, "notes": ["Our DFT code projects the states on free atoms' orbitals, made orthogonal by Löwdin's method, and our own script averages over energy, so counts and shares are approximate.", "A shell's centre is the mean energy of the middle 80% of its filled states, over all its element's atoms, and its marks are the means around their 10% and 90% points. Its count includes its share of the bonds, so a formally empty shell has one too.", "Energies are from the valence-band top, and states are counted down to −17 eV. A shell may have gaps between its marks, so its centre is a mean and needn't be a level. Weight in a distant band can pull a mark far out, and the centre too.", "The shares of the highest filled and the lowest empty state are means over any states that are degenerate with them. Those within 0.3 eV can differ, since a flatter band nearby can outweigh that state.", "The empty d shell of Cs isn't projected on, so the other atoms' shares take in part of that weight.", "These states are calculated without spin–orbit coupling, which would split Cs 5p, In 5p and Rb 4p.", "The remaining notes are on the crystal's structure and ground state.", "The gap in r²SCAN+rVV10 is typically 20 to 30% too narrow, by our tests."], "caution": "Some of these results are doubtful; see the notes after them.", "structure": {"cell": {"a": 7.793, "b": 15.658, "c": 6.931}, "sites": [["Cs", "8j", 0.2345, 0.3218, 0], ["Rb", "4a", 0, 0, 0.25], ["In", "4b", 0.5, 0, 0.25], ["P", "8j", 0.1808, 0.5909, 0]], "relaxed_in": "r²SCAN+rVV10", "starting_structure": "a calculated one from the Alexandria database"}, "values": {"filled_shells": {"Cs 5p": {"electrons_per_atom": 5.9, "centre_eV": -9.61, "lower_mark_eV": -10.1, "upper_mark_eV": -9.0}, "Rb 4p": {"electrons_per_atom": 6.0, "centre_eV": -12.01, "lower_mark_eV": -12.4, "upper_mark_eV": -11.4}, "In 5s": {"electrons_per_atom": 1.1, "centre_eV": -5.32, "lower_mark_eV": -10.2, "upper_mark_eV": -3.8}, "In 5p": {"electrons_per_atom": 1.8, "centre_eV": null, "lower_mark_eV": null, "upper_mark_eV": -1.0}, "P 3p": {"electrons_per_atom": 4.4, "centre_eV": -1.1, "lower_mark_eV": -3.5, "upper_mark_eV": -0.2}}, "shares_within_0.3_eV_of_the_valence_band_top_percent": {"P 3p": 90, "In 5p": 1, "the rest": 9}, "shares_within_0.3_eV_of_the_conduction_band_bottom_percent": {"P 3p": 9, "In 5s": 2, "the rest": 90}, "shares_of_the_highest_filled_state_percent": {"P 3p": 94, "the rest": 6}, "shares_of_the_lowest_empty_state_percent": {"P 3p": 2, "In 5s": 1, "the rest": 97}}, "ground_state": {"method": "r²SCAN+rVV10", "program": "our DFT code", "energy_above_hull_meV_per_atom": 0, "magnetic_order": "none"}, "notes_on_the_results": {"notes": ["Part of In 5p lies far down, among the s bands, which pull its lower mark down to −9.9 eV, and can pull its centre too, which comes out at −4.09 eV, so neither is given as a value.", "The highest energy at which Cs 5p holds most of the states is −8.79 eV, with no empty range between that and the next filled states. The highest energy at which Rb 4p holds most of the states is −11.39 eV, and the next band begins 0.75 eV above that.", "The rest of the states lies in shells that aren't named, such as most elements' outer s, or in no orbital, as between the atoms. At the conduction-band bottom it is so large that the named shells are a poor description. Most metals' empty p shells aren't projected on, so their neighbours' counts and shares take in part of that weight."]}, "run_times": {"this_property": ["Our DFT code, r²SCAN+rVV10 single point with density of states (12 atoms, 4×4×4 k-mesh, 9×9×9 k-mesh for the density of states): 50 s on 16 vCPUs (Intel Xeon)."]}}